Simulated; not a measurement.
{"formula": "NbFe4Co", "space_group": "F-43m", "property": "optical response and colour of a metal", "method": {"name": "r²SCAN", "program": "dft", "known_error": "In our tests on 21 metals, its reflectance near 633 nm missed the measured one by 4 percentage points in the median, but by 19 to 28 in copper, TiN and AuAl₂, and in an earlier test by 38 in VN."}, "notes": ["The spectrum is that of independent particles, without local fields or spin–orbit coupling. The free electrons' damping isn't calculated, but taken as 0.1 eV. The transitions between bands are smeared by 0.1 eV, and their lifetimes, which would smooth peaks and dips, are left out.", "A reflectance is a flat surface's at normal incidence, and the colour is that of its mirror reflection in daylight. They and ε are means over polarisations. The film is free-standing and has that mean ε, and the sunlight is AM1.5G. The sphere is far smaller than the wavelength, and a value for a range is a mean over photon energy. The dip is the lowest clear local minimum from 390 to 750 nm, and its place is only rough.", "These are the figures of the magnetic order that is given, and can change much with that order. The plasma energy and colour can be far off if the moments are false.", "The lowest plasmon is taken as the first energy at which ε₁ rises through zero with an ε₂ under 2, or under 5 if that zero is sharp. The strongest peak of energy loss can lie far higher. Over 8 eV ε₁ often grazes zero, so the plasmon can be many eV wide, and another zero could have counted. Its energy hasn't been tested against measurement.", "The remaining notes are on the crystal's structure and ground state.", "r²SCAN puts the magnetic metals Cr, Fe and Co too low in energy beside many of their compounds, so one that has been made can seem unstable, most of all where that element is among its competing phases.", "r²SCAN can give a metal moments that are too large, or that the real one lacks, and can choose the wrong order."], "values": {"unscreened_plasma_energy_of_free_electrons_eV": 2.86, "lowest_plasmon_eV": 10.17, "interband_onset_eV": null, "reflectance_percent": {"450 nm": 51, "550 nm": 61, "633 nm": 62, "650 nm": 62}, "permittivity_at_633_nm": {"ε1": -2.1, "ε2": 31}, "dip_in_reflectance": {"wavelength_nm": 460, "reflectance_percent": 51}, "interband_ε2": {"0.5 eV": 68, "0.75 eV": 51, "1 eV": 47, "1.25 eV": 43, "1.5 eV": 37, "2 eV": 30, "3 eV": 19, "5 eV": 9.1}, "plasmonic_quality_−ε1/ε2_at_633_nm": 0.07, "colour_CIELAB": {"L*": 82, "a*": 0, "b*": 8, "C*": 8}, "sunlight_absorbed_by_an_opaque_piece_percent": 39, "daylight_through_a_10_nm_film_percent": 17, "absorption_of_a_small_sphere_in_water_um2_per_um3": {"400 to 700 nm": 12, "700 to 1350 nm": 3.4}, "mean_interband_ε2_from_800_to_2500_nm": 47}, "structure": {"cell": {"a": 6.713}, "sites": [["Nb", "4a", 0, 0, 0], ["Fe", "16e", 0.6248, 0.6248, 0.6248], ["Co", "4c", 0.25, 0.25, 0.25]], "relaxed_in": "r²SCAN", "starting_structure": "a calculated one from the Alexandria database"}, "ground_state": {"method": "r²SCAN", "program": "dft", "energy_above_hull_meV_per_atom": 155, "magnetic_order": "ferrimagnetic"}, "notes_on_the_results": {"notes": ["The mean ε₁ first rises through zero at 0.60 eV, but with an ε₂ of 58 that is too damped to count as a plasmon. The lowest zero that is sharp, or has little loss, is the plasmon at 10.17 eV.", "The mean ε₂ of the transitions between bands is already over 1 at 0.3 eV, the lowest energy that is looked at, so no onset is given. A clear window, in which it stays under 1 just above the plasmon, is looked for only where the plasmon lies under 5 eV.", "The absorption of a small sphere of it in water has no strong, clear peak between 0.5 and 5 eV, but rises to 49 μm² per μm³ by 5 eV. The sphere's plasmon needs ε₁ near −3.5 and a small ε₂."]}, "run_times": {"this_property": ["r²SCAN single point with independent-particle optics (6 atoms, 11×11×11 k-mesh, 108 bands, k·p interpolation between the k-points, spin-polarised): 2.6 min on 4 vCPUs (Intel Xeon)."]}}